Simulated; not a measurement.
{"title": "Selective deposition: binding and first reactions of WOCl₄ [tetrachlorooxotungsten] on bare W(110)", "notation": "A star marks what is bound to the surface.", "series": [{"series": "Selective deposition: WOCl₄ [tetrachlorooxotungsten] on each surface", "what_changes": "the surface"}, {"series": "Selective deposition: each precursor on bare W(110)", "what_changes": "the precursor"}], "method": {"slab": "The slab was cut from the bulk crystal, with 4 atomic layers. The lowest 2 are held at the bulk's places. For this record DFT relaxed all but the 32 held atoms of the slab's 64 (W₆₄), in a periodic cell of 10.95 by 10.95 Å at 109° (1.13 nm²) that is 25 Å high.", "dft": "Plane-wave PAW DFT, with a cutoff of 540 eV (around which the plane waves fade out), a 3×3 mesh of k-points centred on Γ, Gaussian smearing of 0.2 eV and a dipole correction. Each gas is one molecule in a box, at the same cutoff. Structures were converged on r²SCAN+rVV10's own forces, to 0.03 eV/Å unless a doubt says otherwise, by our optimiser, in which a learned potential only chooses the next point. Each energy is then a single point with a search for lower electronic states, magnetic ones included. The values in optB88-vdW, rev-vdW-DF2 and RPBE are such single points on r²SCAN+rVV10's structures, and not those methods' own minima or saddles. RPBE has no dispersion term, so can put a state that dispersion binds, as it does a large adsorbed molecule, far too high.", "search_for_poses": "Poses of the whole molecule were proposed by the learned potential PET-MAD-S 1.6.0 and another learned potential, from 208 starts and by brief heating. DFT relaxed 7 of the lowest. The bound state is the lowest that stayed whole, of those and of the reactions' own starts, and a lower one may exist.", "search_for_reactions": "The sorts of reaction were chosen by rule, from the molecule's groups and the face's sites. Each was searched with the potential PET-MAD (PET-MAD-S 1.6, learned from r²SCAN without spin), with D3(BJ) added, from many docked starts at a few sites of each kind and from the lowest poses, by climbing from half-made bonds and by driving them. DFT followed the likeliest paths of the likeliest sorts, going by their tops and by how firmly their products are held. A product is its own path's, where one was joined, and a lower one may lie at another site. No barrier was searched for between the gas, the bound state and a path's own start. A lower path, or another reaction altogether, may exist.", "warnings": "The optimiser's points go through the program's interface for dynamics, which can warn of a trajectory's energy whenever the search jumps to an unrelated structure. A real change of electronic state at a given structure shows against its single point, and is then listed as a doubt.", "states": "All of these are r²SCAN+rVV10's, unless a key names another method. An atom's number is its place in the cell, and a bonded neighbour is any atom within about 1.3 times the sum of the covalent radii, which at a saddle can be a mere contact. Energies count from the surface before the step, with any arriving gas far away. An imaginary wavenumber is from DFT's curvature along a direction that the optimiser's model gave, so its size is a lower limit. Atoms' moments are Hirshfeld's. Where a molecule has no bound empty level, its LUMO is a state of its box. A d band's centre is taken from 10 eV below the Fermi level to 5 eV above. The dipole is the whole cell's, and is positive where its positive end is on top. Positions are those of the molecule and the atoms that hold it, with the vacuum along +z."}, "known_errors": ["This method's transition states missed our check against measurements: r²SCAN+rVV10 put 18 of 19, mostly of small molecules on silicon and metals, lower against the gas than experiments do, and was off by 0.38 eV on average (76% of their mean size, or 3.7 decades in a rate at 250 °C), and rev-vdW-DF2 by 0.30 eV (59%). A second check judged r²SCAN+rVV10's mean errors by pass marks that we fixed beforehand. Its measurements are mostly of small molecules, and its desorptions mostly of weakly bound ones, near 200 K. The 55 free-energy barriers to desorption from metals were 22% off, mostly too high, which passes, but is no better than guessing one value for all (rev-vdW-DF2 was 30% off, mostly too low, and misses). Without Au and Ag r²SCAN+rVV10's error is 32%, which would miss. The 31 on bare oxides and graphite were 18% off, which passes (rev-vdW-DF2 was 29% off, and misses). The 20 prefactors of desorption were 1.5 decades off, mostly too high, which only just passes, but is no better than guessing one value for all. The 16 free-energy barriers to a first reaction on metals were 26% off, mostly too low, which misses (rev-vdW-DF2 was 26% off, mostly too low, and misses). The 14 free-energy barriers to a layer's decomposition on metals were 51% off, mostly too high, which misses, and is no better than guessing one value for all (rev-vdW-DF2 was 50% off, and misses). The worst was four times too high, in a perfect layer that left its fragments no free site, and 3 more layers gave no value. The 10 chances that a precursor reacts at a collision were 4.2 decades off, too high in 8, which misses, and is no better than guessing one value for all (rev-vdW-DF2 was 4.0 decades off, too high in 8, and misses). About half of those references are our estimates from the dose that saturates a face, whereas the calculation is for its best site. The 12 chances that H₂ or CH₄ reacts at a collision with a metal were 1.6 decades off, too high in 12, which passes (rev-vdW-DF2 was 1.0 decades off, too high in 10, and passes). The 43 full layers' densities were 27% off, which misses. On metals the outcome was right for 42 of 43 molecules that react on heating, and 18 of 27 that leave whole, which misses. Another 5 of its slowest cases hadn't ended. No rate was checked for a precursor of Mo, Ru or Hf, on a native oxide, or for any precursor on a layer.", "In r²SCAN+rVV10, 39 bound states moved by 0.02 eV on average (1% of the binding), and by 0.2 eV at most. The tops of 34 fastest reactions moved by 0.11 eV (11% of the barrier): four were lower by 0.1 to 0.5 eV, and three were higher, the worst by 0.8 and 1.2 eV. Once a slower reaction's top fell by 0.5 eV, which made it the fastest. Both searches share their potentials and their rules for sites, so they can miss the same path.", "Outside the rates, energies are electronic ones, extrapolated to no smearing, with no zero-point, thermal or entropy terms and no spin–orbit coupling. They hold for this slab and coverage, and the slab's size wasn't varied for this case.", "The face is one ideal slab, without steps, defects or impurities other than any that its description names, and it carries one such molecule in each cell.", "These are calculated steps on ideal slabs, and no forecast of whether or where a film grows, even where the methods agree. A rule that we built on such steps called 22 of 50 published cases of selective deposition rightly (44%), where always saying “no selectivity” gets 25."], "doubts": ["Some of these results are doubtful; see the notes after them."], "binding": {"value": {"quantity": "adsorption energy, which is negative where it binds. With its sign turned it's the barrier to desorption, if none lies in the way of adsorption", "eV": {"r²SCAN+rVV10": -5.27, "optB88-vdW": -4.59, "rev-vdW-DF2": -4.69, "RPBE": -2.63}, "agreement": "The slab's 3 methods with dispersion agree on the sign, and span 0.68 eV, or 13% of r²SCAN+rVV10's value. RPBE, without dispersion, has the same sign as r²SCAN+rVV10."}, "relaxed_poses_above_the_lowest_in_r²SCAN+rVV10_eV": "0.00 (it reacted), 0.00 (it reacted), 0.50 (it reacted), 0.73 (it reacted), 0.73 (it reacted), 1.07, 1.58. These are the relaxations' own energies, before any search for a lower magnetic state.", "held_by": "4 bonds between its W and the face's W, 3 bonds between its O and the face's W and 3 bonds between its Cl and the face's W", "shortest_distances_Å": {"its W to the face's W": 2.63, "its O to the face's W": 2.06, "its Cl to the face's W": 2.44}, "its_most_stretched_bond": "W–O, by 25%", "states": {"the surface alone": {"bonded_neighbours_Å": {"W49": "10 W at 2.68 to 3.16"}, "bader_charges_e": {"W49": -0.06}, "work_function_eV": 4.99, "d_band_centres_from_the_fermi_level_eV": {"W49": -0.2}, "dipole_e_Å": 0.06}, "the free molecule": {"bonded_neighbours_Å": {"W65": "O66 1.67, Cl69 2.29, Cl70 2.29, Cl67 2.29, Cl68 2.29", "O66": "W65 1.67"}, "bader_charges_e": {"W65": 2.61, "O66": -0.73}, "homo_lumo_gap_eV": {"r²SCAN+rVV10": 2.36}}, "the bound molecule": {"bonded_neighbours_Å": {"W49": "O66 2.06, 11 W at 2.63 to 3.28", "W65": "O66 2.09, Cl68 2.32, Cl67 2.41, Cl70 2.48, Cl69 2.51, W49 2.63, W61 2.84, W64 2.85, W52 3.20", "O66": "W49 2.06, W50 2.06, W65 2.09, W61 2.29"}, "bader_charges_e": {"W49": 0.28, "W65": 1.43, "O66": -1.18, "sum over the atoms from the gas": -1.97}, "work_function_eV": 5.27, "dipole_e_Å": -0.12}}, "vibrations": {"method": "r²SCAN+rVV10, harmonic, with imaginary wavenumbers written as negative", "moving_atoms": "Cl4OW", "zero_point_energy_less_the_reactants_eV": 0.0, "wavenumbers_per_cm": [533, 466, 348, 309, 285, 277, 236, 223, 197, 172, 163, 155, 134, 128, 90, 77, 58, 33]}, "positions_Å": "W49 3.76 5.15 12.60; W50 2.72 7.74 12.70; W52 4.53 2.60 12.80; W61 0.91 5.13 12.79; W64 1.79 2.53 12.72; W65 2.68 4.23 14.82; O66 2.59 6.14 13.98; Cl67 1.50 2.16 15.18; Cl68 3.42 5.25 16.77; Cl69 0.38 5.15 15.24; Cl70 4.61 2.73 15.23"}, "reactions": [{"sort": "scission of its W–Cl bond", "equation": "WOCl₄ → WOCl* + Cl* + Cl* + Cl*, in which further bonds part too", "reacting_bonds": {"where_the_path's_search_began": "with only the ligand brought to a W atom bonded to ten W", "bonds_to_break": ["W65–Cl68"], "pairs_that_the_search_drew_together": ["Cl68–W51"]}, "outcome": "No barrier was found along this path. DFT followed it downhill to the reacted state. It starts 0.35 eV below the reactants apart, with the gas's nearest atom 3.9 Å from one of the surface's. The product has a lower form, which a learned potential found and DFT relaxed, and the way to it wasn't calculated. The reaction energy is that form's.", "doubts": ["Some of these results are doubtful; see the notes after them."], "values": [{"quantity": "reaction energy with all the products on the surface, from the reactants apart", "eV": {"r²SCAN+rVV10": -7.42, "optB88-vdW": -6.51, "rev-vdW-DF2": -6.68, "RPBE": -4.53}, "agreement": "The slab's 3 methods with dispersion agree on the sign, and span 0.91 eV, or 12% of r²SCAN+rVV10's value. RPBE, without dispersion, has the same sign as r²SCAN+rVV10."}], "states": [{"state": "the path's start", "is": "no minimum, but the point from which DFT's free relaxation began, as the potential's search placed it", "energy_eV": -0.35, "lengths_Å": {"W65–Cl68": 2.34, "Cl68–W51": 4.07}}, {"state": "the path's end", "is": "a minimum", "energy_eV": -6.71, "lengths_Å": {"W65–Cl68": 4.41, "Cl68–W51": 2.49}, "bonded_neighbours_Å": {"W51": "Cl68 2.49, 10 W at 2.68 to 3.17", "W65": "O66 1.82, Cl67 2.27, W52 2.52, W56 2.67, W53 2.83", "Cl68": "W51 2.49, W50 2.56, W55 2.58"}, "bader_charges_e": {"W51": 0.21, "W65": 1.01, "Cl68": -0.62, "sum over the atoms from the gas": -2.47}, "work_function_eV": 4.85, "dipole_e_Å": 0.14, "other_bonds_since_the_reactants": "W50–Cl68, W52–W65, W52–Cl70, W53–W65, W53–O66, W55–Cl68, W56–W65, W56–Cl69 and 4 more formed, and W65–Cl69 and W65–Cl70 parted"}, {"state": "the settled product", "bonded_neighbours_Å": {"W51": "Cl68 2.48, 10 W at 2.66 to 3.20", "W65": "O66 1.90, Cl67 2.27, W52 2.47, W56 2.65, W53 2.81, W49 3.20", "Cl68": "W51 2.48, W50 2.57, W55 2.58"}, "bader_charges_e": {"W51": 0.19, "W65": 0.84, "Cl68": -0.62}, "work_function_eV": 4.82, "dipole_e_Å": 0.17}], "positions_Å": {"the settled product": "W49 3.68 5.18 12.77; W50 6.42 -2.60 12.65; W51 5.44 0.01 12.68; W52 4.51 2.50 12.58; W53 6.44 5.20 12.66; W55 8.24 0.04 12.68; W56 7.27 2.63 12.73; W57 9.10 5.21 12.67; W59 -0.03 0.03 12.68; W60 9.99 2.60 12.68; W61 4.64 -5.20 12.67; W63 2.78 -0.06 12.64; W64 1.82 2.55 12.65; W65 5.58 3.38 14.62; O66 5.08 5.20 14.35; Cl67 5.81 2.07 16.45; Cl68 6.77 -0.91 14.56; Cl69 10.39 4.29 14.58; Cl70 1.51 0.87 14.58"}, "notes_on_the_results": {"doubts": ["By the path's end, W52–W65, W52–Cl70, W53–W65, W56–W65, W56–Cl69, W57–Cl69, W60–Cl69, W63–Cl70 and 1 more formed, and W65–Cl69 and W65–Cl70 parted too. The energies include that."]}}, {"sort": "scission of its W–O bond", "equation": "WOCl₄ → WCl₄* + O*", "reacting_bonds": {"where_the_product's_search_began": "with the molecule's W brought to a W atom bonded to ten W, and its O to a W atom bonded to ten W", "bonds_to_break": ["W65–O66"], "pairs_that_the_search_drew_together": ["W65–W64", "O66–W49"]}, "outcome": "No path for this step was found, so the barrier is unknown. The search ended thus: “The search hadn't ended after 540 DFT calculations.” The product is the lowest that a separate search with the potential found, relaxed by DFT.", "doubts": ["Some of these results are doubtful; see the notes after them."], "values": [{"quantity": "reaction energy with all the products on the surface, from the reactants apart", "eV": {"r²SCAN+rVV10": -6.4, "optB88-vdW": -5.59, "rev-vdW-DF2": -5.74, "RPBE": -3.49}, "agreement": "The slab's 3 methods with dispersion agree on the sign, and span 0.81 eV, or 13% of r²SCAN+rVV10's value. RPBE, without dispersion, has the same sign as r²SCAN+rVV10."}], "states": [{"state": "the surface after the step", "is": "a minimum", "energy_eV": -6.4, "lengths_Å": {"W65–O66": 5.0, "W65–W64": 4.41, "O66–W49": 2.06}, "bonded_neighbours_Å": {"W49": "O66 2.06, 10 W at 2.70 to 3.16", "W64": "O66 2.05, 10 W at 2.67 to 3.17", "W65": "Cl68 2.38, Cl67 2.39, Cl70 2.44, Cl69 2.56, W63 2.58, W58 2.66, W62 2.93, W59 3.05", "O66": "W52 2.04, W64 2.05, W49 2.06"}, "bader_charges_e": {"W49": 0.3, "W64": 0.33, "W65": 0.94, "O66": -1.17, "sum over the atoms from the gas": -2.62}, "moments_muB": {"cell": 0.37, "W49": 0.01, "W64": 0.0, "W65": 0.34, "O66": 0.0}, "work_function_eV": 4.6, "dipole_e_Å": 0.31, "other_bonds_since_the_reactants": "W51–Cl69, W52–O66, W58–W65, W58–Cl70, W59–W65, W59–Cl67, W62–W65, W62–Cl68 and 3 more formed"}], "notes_on_the_results": {"doubts": ["The single point of the surface after the step has a force of 0.16 eV/Å, where the run that made its structure had 0.02. That run had no spin, and the single point has moments."]}}], "rates": {"about": "Rates are by transition-state theory, from each named method's energies on r²SCAN+rVV10's structures, with a value for each temperature. The spread is the range of the methods' logarithms. rev-vdW-DF2 and optB88-vdW are close kin, so their agreement shows little. Gases are ideal, with their translation, rigid rotation, symmetry number and spin. Calculated vibrations are r²SCAN+rVV10's harmonic ones, of the whole molecule and of the surface's light atoms that it engages. A small imaginary one counts as real, and any under 50 cm⁻¹ is raised to that. Estimated vibrations come from a rule of ours, which turns a gas's rigid motions into soft vibrations and is fitted to calculated ones, so their prefactors are only typical ones. On 919 calculated states, most of them outside that fit, it misses the free energy's thermal part by 12% on average (about 13-fold in a rate at 280 °C), and by far more with bulky ligands, so it's shifted to match a like calculated state where there is one. Every site is taken to cover 0.2 nm², to match the calculated one, to ignore its neighbours and to trap each molecule that strikes it while it's empty. Desorption follows from that by detailed balance. “At once” marks a constant over kT/h, about 10¹³ s⁻¹, where this theory fails and no spread is given. A reaction's rate is how fast an unreacted site is converted for good, if that were its only reaction. A product can fall back until its by-product leaves, or until a further step uses it up, which is assumed to take a second. Only the time that a site spends unreacted is counted, so a rate can exceed that step's. A reaction with no barrier, whose product lies below the bound molecule, is taken straight from the gas, with no wait as that molecule, so its rate is an upper limit. The rate includes the wait for a molecule, so it can't exceed the collisions, and methods that all reach that limit may still differ on the barrier. Tunnelling, other conformers and a weakly bound molecule's free gliding are left out, so the spread isn't the whole error. These are single steps on an ideal face, and not rates of growth.", "celsius": [150, 250, 350, 450], "gas_pressure_Pa": 10, "log10_collisions_with_a_site_per_second": [4.1, 4.1, 4.1, 4.0], "the_whole_molecule": {"vibrations": "calculated", "entropy_of_adsorption_J_per_mol_K_at_250_C_and_1_bar": -197, "desorption": {"log10_prefactor_per_second_at_250_C": 18.2, "arrhenius_activation_energy_eV_at_250_C": {"r²SCAN+rVV10": 5.18, "rev-vdW-DF2": 4.6, "optB88-vdW": 4.49}, "log10_rate_constant_per_second": {"r²SCAN+rVV10": [-43.6, -31.8, -23.8, -18.0], "rev-vdW-DF2": [-36.6, -26.1, -19.0, -13.9], "optB88-vdW": [-35.4, -25.1, -18.2, -13.2], "spread": [8.2, 6.7, 5.6, 4.8]}}, "log10_share_of_sites_taken_if_it_did_not_react": {"r²SCAN+rVV10": [0.0, 0.0, 0.0, 0.0], "rev-vdW-DF2": [0.0, 0.0, 0.0, 0.0], "optB88-vdW": [0.0, 0.0, 0.0, 0.0], "spread": [0.0, 0.0, 0.0, 0.0]}}, "reactions": [{"equation": "WOCl₄ → WOCl* + Cl* + Cl* + Cl*, in which further bonds part too", "note": "No barrier was found on the path to its product, so its rate is an upper limit.", "vibrations": "calculated", "log10_chance_that_a_colliding_molecule_reacts_before_it_leaves": {"r²SCAN+rVV10": [0.0, 0.0, 0.0, 0.0], "rev-vdW-DF2": [0.0, 0.0, 0.0, 0.0], "optB88-vdW": [0.0, 0.0, 0.0, 0.0], "spread": [0.0, 0.0, 0.0, 0.0]}, "log10_rate_per_site_per_second_if_it_were_the_only_reaction": {"r²SCAN+rVV10": [4.1, 4.1, 4.1, 4.0], "rev-vdW-DF2": [4.1, 4.1, 4.1, 4.0], "optB88-vdW": [4.1, 4.1, 4.1, 4.0], "spread": [0.0, 0.0, 0.0, 0.0]}}, {"equation": "WOCl₄ → WCl₄* + O*", "note": "No path was found, so it has no rate."}]}, "notes_on_the_results": {"doubts": ["The bound molecule has a bond far longer than in the gas (W–O, by 25%), so it's only loosely called whole."]}, "run_times": ["placing of the adsorbate's starts, by geometry alone: 3 s on 4 vCPUs (AMD EPYC).", "relaxations with a learned potential, and not DFT, 2 runs (70 atoms): 4 to 41 s each on one shared H100.", "anneals by molecular dynamics, and relaxations with a learned potential, and not DFT, 3 runs (70 atoms): 33 to 55 s each on one shared H100.", "search for poses with the learned potential PET-MAD-S 1.6.0 and D3 (70 atoms): 1,019 s on 16 vCPUs (AMD EPYC).", "r²SCAN+rVV10 relaxation, with the learned potential PET-MAD choosing the steps, 10 runs (64 to 70 atoms): 106 to 818 s each on 16 vCPUs (AMD EPYC, Intel Xeon).", "r²SCAN+rVV10 single point, with a search for lower electronic states, 8 runs (64 to 70 atoms): 558 to 2,783 s each on 16 vCPUs (AMD EPYC, Intel Xeon).", "r²SCAN+rVV10 relaxation of a molecule in the DFT code, with the learned potential PET-MAD choosing the steps (6 atoms): 22 s on 8 vCPUs (AMD EPYC).", "r²SCAN+rVV10 single point of a molecule in the DFT code, with a search for lower electronic states (6 atoms): 31 s on 8 vCPUs (AMD EPYC).", "search for the step's paths with the learned potential PET-MAD and D3(BJ), 2 runs (70 atoms): 1,887 to 2,288 s each on 16 vCPUs (AMD EPYC).", "r²SCAN+rVV10 search for saddles and their ends in the DFT code, with the learned potential PET-MAD choosing the steps, 2 runs (70 atoms): 1,238 to 14,388 s each on 32 vCPUs (AMD EPYC, Intel Xeon).", "rev-vdW-DF2 single point, with a search for lower electronic states, 4 runs (64 to 70 atoms): 258 to 512 s each on 16 vCPUs (AMD EPYC, Intel Xeon).", "optB88-vdW single point, with a search for lower electronic states, 4 runs (64 to 70 atoms): 270 to 937 s each on 16 vCPUs (AMD EPYC, Intel Xeon).", "RPBE single point, with a search for lower electronic states, 4 runs (64 to 70 atoms): 258 to 919 s each on 16 vCPUs (AMD EPYC, Intel Xeon).", "rev-vdW-DF2 single point of a molecule in the DFT code, with a search for lower electronic states (6 atoms): 42 s on 8 vCPUs (Intel Xeon).", "optB88-vdW single point of a molecule in the DFT code, with a search for lower electronic states (6 atoms): 40 s on 8 vCPUs (Intel Xeon).", "RPBE single point of a molecule in the DFT code, with a search for lower electronic states (6 atoms): 15 s on 8 vCPUs (Intel Xeon).", "search for the lowest product with the learned potential PET-MAD and D3(BJ) (70 atoms): 221 s on 16 vCPUs (Intel Xeon).", "r²SCAN+rVV10 search near a path's top in the DFT code, with the learned potential PET-MAD choosing the steps, 3 runs (70 atoms): 1,160 to 4,066 s each on 16 vCPUs (AMD EPYC, Intel Xeon).", "r²SCAN+rVV10 relaxation, with the learned potential PET-MAD choosing the steps (70 atoms): 298 s on 32 vCPUs (AMD EPYC).", "r²SCAN+rVV10 single point, with a search for lower electronic states (70 atoms): 511 s on 32 vCPUs (Intel Xeon).", "rev-vdW-DF2 single point, with a search for lower electronic states (70 atoms): 418 s on 32 vCPUs (Intel Xeon).", "optB88-vdW single point, with a search for lower electronic states (70 atoms): 336 s on 32 vCPUs (Intel Xeon).", "RPBE single point, with a search for lower electronic states (70 atoms): 262 s on 32 vCPUs (Intel Xeon).", "r²SCAN+rVV10 force constants by finite differences in the DFT code, 2 runs (70 atoms): 1,274 to 1,779 s each on 16 vCPUs (AMD EPYC).", "r²SCAN+rVV10 force constants by finite differences in the DFT code (6 atoms): 112 s on 8 vCPUs (AMD EPYC)."]}